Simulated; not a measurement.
{"step": "CH3C(CH)CH2* → CH3C(C)CH2* + H*", "face": "Al₃Ta(110)", "about": "Part of a network of reactions for the thermal atomic layer deposition of Al3Ta on itself. The slab was cut from the crystal at rev-vdW-DF2's lattice (a = 3.846, c = 8.550 Å), and is 8.1 Å thick, with its lowest 57% of atoms held and Al outermost. In rev-vdW-DF2 it had the lowest surface energy of 23 endings of 9 low-index faces that aren't polar, each in its smallest cell, at chemical potentials midway between those of the film's equilibria with its two neighbouring solids. In rev-vdW-DF2's tests of this slab with Cl, CO and an adatom, a finer k-mesh than the energies' moved an energy of adsorption by up to 0.01 eV (0.7%), a wider cell (where the site was the same) by 0.01 eV (0.6%), and more held layers by 0.04 eV (2.3%), where the percentages are of those energies' mean size.", "method": "Plane-wave PAW DFT in our DFT code. rev-vdW-DF2 made the structures and vibrations, from starts that learned potentials proposed, and r²SCAN+rVV10, optB88-vdW and RPBE are single points on those structures. optB88-vdW is close kin to rev-vdW-DF2, so their agreement shows little, and RPBE has no dispersion, so it binds large fragments too weakly. A star marks what is adsorbed. Each fragment is alone in its cell on a clean face, where a film that grows is crowded and rough. Energies are electronic, with no zero-point energy unless they say so. The slab is Al66Ta18, with its lowest 48 atoms held, in a cell of 1.40 nm² by 25 Å, with a dipole correction. Its k-mesh is 2×2 shifted for structures and 3×3 for energies, which are extrapolated from a Gaussian smearing of 0.2 eV. Each energy had a search for lower electronic states. rev-vdW-DF2's also tested for a magnet, and the other methods have spin only where it found one. Wavenumbers are with the slab held still, so by the reduced mass the stretch of a bond to one of its atoms is too low, by up to about half where that atom is much the lighter. Reactants and products are each at their lowest found, and apart, from runs that aren't among those timed here. Atoms count as bonded within 1.22 times the sum of their covalent radii plus 0.1 Å, and hollows of different stacking aren't told apart.", "search": "The learned potential PET-MAD began 18 scans and 40 guesses with the bonds half made, and refined the lowest, which it also tried at 24 other places. Another learned potential climbed from 32 copies of the lowest tops. DFT tried 3 of the lowest paths, and a lower one may exist. Moves between sites and conformers are taken to be faster than the step. One calculator jumped between all these structures, which is the likely cause of any warning on its trajectory's energy.", "known_errors": ["Against 15 barriers of small molecules on Ru, Rh, Ir and NiAl, derived from measurements (three are those of functionals that match molecular beams, one of them RPBE), the mean absolute error was 0.41 eV (46% of the mean size) in rev-vdW-DF2, 0.50 (55%) in r²SCAN+rVV10, 0.35 (39%) in optB88-vdW and 0.16 (18%) in RPBE. On average rev-vdW-DF2 put the 7 from the gas 0.56 eV (77%) too low, the 5 splittings on the surface 0.29 eV (31%) too low and the 3 recombinations 0.28 eV (22%) too high. In rev-vdW-DF2, 29 differences between them of over 0.2 eV (0.87 on average) were 58% off, and 86% had the right sign. So rev-vdW-DF2 missed our pass mark (0.2 eV and 25%, with differences under 50% off and 85% right in sign). RPBE met it. Trends between faces are barely tested. No measured case had a halogen, a precursor or a large ligand, or was on Mo or a silicide.", "A random 162 steps were searched again on PET-MAD alone, about three times as hard and from another seed. In rev-vdW-DF2 its top was over 0.1 eV lower (about 14% of a typical barrier) in 24, and that much higher in 11. Only 10 of the lower ones were converged saddles that lead to the products, and those were at most 0.5 eV lower.", "As a test of the program alone, VASP made r²SCAN+rVV10 single points on the same structures for 1099 steps of smaller fragments without spin. Its barriers differed from our DFT code's by a mean 0.004 eV (0.6% of their mean size), and by at most 0.03."], "outcome": "The top is a saddle that was converged on DFT's forces, with a negative curvature along its mode. DFT relaxations from its two sides gave the structures before and after it. Those could stop at 0.05 eV/Å, so either may be a shelf and no true minimum.", "top_above_the_reactants_eV": {"rev-vdW-DF2": 0.79, "r²SCAN+rVV10": 0.77, "optB88-vdW": 0.88, "RPBE": 0.95, "range": "0.18 eV, 21% of their mean size (0.11 eV without RPBE)"}, "reaction_energy_eV": {"rev-vdW-DF2": 0.35, "r²SCAN+rVV10": 0.38, "optB88-vdW": 0.35, "RPBE": 0.63, "range": "0.28 eV, 65% of their mean size (0.03 eV without RPBE)", "signs": "agree"}, "rates": {"about": "By transition-state theory, at kT/h over the highest in free energy of the top and the two sides, with no tunnelling, diffusion or count of equivalent paths. Where two fragments meet, a constant is per site, and is to be multiplied by both coverages. The adsorbate's atoms vibrate harmonically on a rigid slab, with imaginary modes and those under 50 cm⁻¹ raised to that, which understates the entropy of what is loosely bound.", "°C": [200, 300, 400], "forward": {"rev-vdW-DF2_zero_point_change_to_the_top_eV": -0.17, "rev-vdW-DF2_prefactor_over_the_top_at_300_°C_per_s": "7.3e+12", "log10_rate_constant_per_s": {"rev-vdW-DF2": [6.1, 7.4, 8.2], "r²SCAN+rVV10": [6.3, 7.5, 8.4], "optB88-vdW": [5.2, 6.6, 7.6], "RPBE": [4.4, 5.9, 7.0], "range": [1.9, 1.6, 1.4], "range_without_RPBE": [1.1, 0.9, 0.8]}}, "backward": {"rev-vdW-DF2_zero_point_change_to_the_top_eV": -0.03, "rev-vdW-DF2_prefactor_over_the_top_at_300_°C_per_s": "2.4e+13", "log10_rate_constant_per_s": {"rev-vdW-DF2": [8.9, 9.8, 10.3], "r²SCAN+rVV10": [9.4, 10.2, 10.7], "optB88-vdW": [8.0, 9.0, 9.7], "RPBE": [10.2, 10.8, 11.2], "range": [2.2, 1.8, 1.5], "range_without_RPBE": [1.4, 1.2, 1.0]}}}, "in_rev-vdW-DF2": {"apart": {"CH3C(CH)CH2*": "C to 2 Al; C to 1 Al", "CH3C(C)CH2*": "C to 2 Al and 1 Ta; C to 1 Al", "H*": "H to 2 Al"}, "along_the_path": {"before": {"eV_against_the_top_on_the_structures_mesh": -0.1, "parting_C1–H2_Å": 1.2, "bonded": "C to 2 Al and 1 Ta; H to 1 Ta; C to 1 Al"}, "top": {"eV_against_the_top_on_the_structures_mesh": 0.0, "parting_C1–H2_Å": 1.5, "bonded": "C to 2 Al and 1 Ta; H to 1 Ta; C to 1 Al"}, "after": {"eV_against_the_top_on_the_structures_mesh": -0.22, "parting_C1–H2_Å": 2.23, "bonded": "C to 2 Al and 1 Ta; H to 2 Al and 1 Ta; C to 1 Al"}}, "at_the_top": {"bonds_to_the_slab_Å": {"C1–Al(s)": [2.01, 2.07], "C1–Ta(s)": [2.38], "H2–Ta(s)": [1.84], "C4–Al(s)": [2.1]}, "own_bonds_Å": {"C1–C3": 1.4, "C3–C4": 1.51, "C3–C7": 1.5}, "bader_charge_e": -2.32, "bader_charges_e": {"C1": -1.39, "C3": -0.0, "C4": -0.58, "C7": 0.02}, "work_function_eV": {"clean": 4.01, "with_it": 3.74}, "d_band_centre_of_the_bonded_atoms_when_clean_eV": 0.47, "largest_move_of_a_slab_atom_Å": 0.33, "wavenumbers_cm-1": "789i 89 96 164 189 254 317 355 467 508 538 577 618 841 909 967 1019 1080 1161 1335 1342 1378 1415 1441 1687 2838 2916 2959 2966 3010", "structure_Å": "C1 0.00 0.00 0.90; H2 0.47 1.35 0.45; C3 -0.65 0.50 2.03; C4 -1.11 1.94 2.11; H5 -1.90 2.05 2.87; H6 -0.25 2.52 2.50; C7 -0.86 -0.34 3.25; H8 -0.51 -1.38 3.10; H9 -0.31 0.09 4.11; H10 -1.92 -0.36 3.54; Ta(s) 0.01 0.95 -1.28; Al(s) 1.38 -1.24 0.13; Al(s) -1.45 -1.18 0.01; Al(s) -1.43 2.92 0.29"}}, "run_times": ["a search for a fragment's poses with the learned potential PET-MAD (94 atoms): 368 s on 16 vCPUs (AMD EPYC).", "a search for a step's saddles with the learned potential PET-MAD (94 atoms): 766 s on 16 vCPUs (AMD EPYC).", "rev-vdW-DF2 search for a saddle and its ends in our DFT code, with the learned potential PET-MAD choosing the steps (94 atoms): 678 s on 16 vCPUs (AMD EPYC).", "rev-vdW-DF2 relaxation of a slab in our DFT code (84 atoms): 35 s on 16 vCPUs (AMD EPYC).", "rev-vdW-DF2 single point on a slab in our DFT code, with a search for lower electronic states, 3 runs (84 to 94 atoms): 18 to 333 s each on 16 vCPUs (AMD EPYC, Intel Xeon).", "r²SCAN+rVV10 single point on a slab in our DFT code, with a search for lower electronic states, 2 runs (84 to 94 atoms): 126 to 498 s each on 16 vCPUs (AMD EPYC, Intel Xeon).", "optB88-vdW single point on a slab in our DFT code, with a search for lower electronic states, 2 runs (84 to 94 atoms): 29 to 49 s each on 16 vCPUs (AMD EPYC).", "RPBE single point on a slab in our DFT code, with a search for lower electronic states, 2 runs (84 to 94 atoms): 28 to 101 s each on 16 vCPUs (AMD EPYC, Intel Xeon).", "searches for saddles and their ends with a learned potential, and not DFT (94 atoms): 28 s on one shared H100.", "rev-vdW-DF2 force constants of an adsorbate by finite differences in our DFT code, 2 runs (94 atoms): 577 to 1,018 s each on 16 vCPUs (AMD EPYC, Intel Xeon)."]}